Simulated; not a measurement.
{"material": "amorphous C₈₉Si₁₁ at 3.146 g/cm³", "nominal_atomic_percent": {"C": 89.0, "Si": 11.0}, "how_its_cells_were_made": "Learned potentials (NEPs) cooled 6 melts of about 100 atoms (starting temperature 5000 to 5500 K) at 11 to 780 K/ps, at the stated density. Of several coolings of each, the amorphous one of lowest energy was annealed by the learned potential PET-MAD. The amorphous ones were 6 from NEP89. VASP, in r²SCAN+rVV10 without spin, then relaxed each glass's atoms at 0 K. Springs hindered gas molecules from forming while it was hot. The density is an input. So fast a quench leaves far more dangling bonds than a real film has, and the composition may really crystallise or unmix.", "cell": "Number 1 of 6. One cell's values scatter about the glass's.", "atoms_in_the_cell": {"C": 89, "Si": 11}, "structure": {"method": "A learned potential's quench, last relaxed in r²SCAN+rVV10 by our DFT code.", "cubic_cell_side_angstrom": 8.993, "positions_angstrom": {"C": [[0.5, 2.89, 8.3], [2.69, 6.18, 3.41], [0.44, 1.14, 3.43], [0.77, 6.21, 7.21], [5.34, 0.85, 2.03], [4.58, 7.24, 4.71], [5.11, 4.89, 0.92], [2.26, 5.23, 2.32], [7.2, 0.53, 3.82], [5.03, 8.67, 4.73], [6.97, 6.31, 5.87], [1.86, 7.15, 7.8], [2.63, 5.6, 0.86], [7.55, 4.81, 5.67], [6.32, 6.22, 7.26], [6.24, 2.78, 1.03], [6.29, 0.99, 7.82], [4.64, 2.87, 7.92], [7.32, 2.0, 7.71], [3.32, 3.14, 7.17], [1.39, 3.14, 0.4], [4.78, 2.69, 3.56], [4.1, 5.84, 0.27], [1.74, 1.67, 2.8], [4.16, 7.7, 2.11], [4.88, 5.17, 2.58], [2.91, 0.58, 4.67], [6.88, 3.33, 7.39], [5.2, 5.14, 6.99], [0.28, 3.88, 7.35], [5.97, 2.73, 4.55], [4.24, 1.61, 2.59], [8.04, 8.58, 6.97], [4.95, 1.38, 7.86], [4.3, 7.95, 7.96], [4.94, 3.36, 0.54], [1.74, 6.98, 0.36], [7.2, 3.76, 1.14], [2.69, 4.44, 7.7], [3.96, 4.56, 4.86], [7.66, 0.42, 1.33], [1.37, 4.79, 6.92], [6.76, 5.12, 0.64], [5.8, 6.35, 4.9], [7.2, 6.19, 1.67], [7.87, 4.32, 7.11], [1.64, 4.59, 5.42], [5.79, 7.61, 7.61], [0.65, 0.87, 4.99], [2.33, 4.25, 0.16], [2.79, 5.57, 4.89], [1.91, 8.39, 1.13], [2.83, 3.88, 2.7], [1.9, 3.02, 3.48], [6.7, 8.65, 7.57], [3.94, 0.44, 7.77], [2.33, 8.12, 4.86], [1.76, 1.89, 1.25], [2.18, 3.04, 4.97], [8.35, 3.58, 1.89], [4.11, 6.52, 3.06], [5.23, 5.03, 5.39], [0.3, 6.61, 0.48], [2.82, 8.43, 2.36], [1.92, 1.57, 5.39], [4.3, 0.78, 5.07], [8.73, 6.2, 8.33], [5.46, 8.44, 2.43], [5.63, 3.75, 7.37], [6.43, 1.41, 1.39], [3.59, 3.23, 5.57], [3.25, 6.99, 5.55], [2.04, 7.56, 3.43], [7.41, 5.55, 8.18], [8.51, 1.88, 8.52], [4.53, 7.31, 0.52], [7.17, 1.87, 4.5], [8.75, 0.83, 0.42], [6.05, 8.78, 3.77], [1.01, 8.46, 5.45], [6.37, 4.17, 4.87], [2.98, 0.81, 3.08], [4.15, 4.07, 3.39], [1.2, 0.56, 0.78], [4.61, 2.23, 5.02], [3.83, 5.57, 7.71], [8.31, 0.24, 2.85], [3.3, 6.96, 7.2], [8.66, 6.48, 1.75]], "Si": [[0.04, 4.94, 4.59], [0.89, 8.75, 7.4], [8.64, 2.77, 3.48], [6.41, 7.76, 1.06], [8.62, 7.23, 5.86], [0.15, 7.53, 3.21], [3.42, 2.78, 1.32], [8.05, 1.18, 5.97], [6.47, 5.49, 3.35], [0.42, 4.94, 2.35], [2.42, 1.43, 7.23]]}}, "density": {"method": "It's an input.", "g_per_cm3": 3.15}, "pressure": {"method": "The static pressure at that density, in r²SCAN+rVV10 by our DFT code.", "known_error": "It was within 1.5 GPa of VASP's in 19 films. It depends on the quench, and isn't a prediction of a deposited film's stress.", "gpa": 3.8}, "thermal_conductivity": {"method": "Calculated by the harmonic theory of Allen and Feldman, in r²SCAN+rVV10 without spin, by our plane-wave PAW DFT code. That relaxed the cell's atoms again at its volume, to 0.003 eV/Å, and found its force constants by perturbation theory, at 500 eV and the k-point (¼, ¼, ¼). They were interpolated to 4×4×4 wavevectors. The long-ranged forces of the Born charges are left out in this cell, where the filled and empty levels at that k-point, which may be a defect's, lie within 0.5 eV, and the levels there are smeared by 0.05 eV. A mode's diffusivity sums its couplings to the others by the heat flux, and we gave that sum's delta function a Gaussian's standard deviation of 2.7 meV, which is four spacings of the lower half of the modes. The modes have Bose–Einstein statistics, and the structure is frozen at every temperature. Anharmonicity, the long free paths of sound waves, any electrons' heat and a film's interfaces are left out.", "known_error": "It failed its check, and can read far too low. For 17 films of silicon nitride, silicon and carbon at room temperature, it gave a median 0.7 of the measured value, and 0.4 to 1.0 for eight in ten. It told them apart no better than one constant does. Hydrogenated silicon came out at a third of the measured value, and a bulk diamond-like carbon at under a tenth. Three carbon films read 0.8 to 1.5 at room temperature, and 0.4 to 0.9 at 100 K.", "cautions": ["Some of these results are doubtful; see the notes after them."], "at_300_k_w_per_m_k": 1.67, "along_x_y_and_z_at_300_k_w_per_m_k": [1.87, 1.89, 1.26], "by_temperature_w_per_m_k": {"100 K": 0.397, "150 K": 0.743, "200 K": 1.09, "250 K": 1.41, "300 K": 1.67, "400 K": 2.07, "500 K": 2.33, "600 K": 2.5}, "notes_on_the_results": {"cautions": ["In this cell, halving or doubling the Gaussian changes the value at 100 K by 29%."]}}, "run_times": ["r²SCAN+rVV10 relaxation, perturbation theory and Allen–Feldman sums in our DFT code (100 atoms): 279 s on 16 vCPUs (AMD EPYC)."]}